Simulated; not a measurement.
{"material": "amorphous SiO₂/largely crystalline HfO₂ with an oxide layer of 50% Be and 50% Y", "family": "dipole layers between amorphous silica and largely crystalline hafnia", "design": {"dopant": "Be", "codopant": "Y", "share": 50}, "added_cations_1e14_per_cm2": {"Be": 3.63, "Y": 3.63}, "method": "Learned potentials made this structure. NEP89 quenched the two films, and PET-MAD relaxed them, and then, with every mass set to 25 u, melted the middle of the stack at 5000 K, held it at 3200 K for 4.5 ps, cooled it to 1400 K in 9 ps and then to 100 K, and relaxed it. r²SCAN at 500 eV (PAW, Γ point, dipole correction) then relaxed it for up to 12 steps, towards 0.12 eV/Å. Atoms tagged 0 stayed where the potentials put them, and those tagged 2 moved as one body. The undoped stacks' and crystalline oxides' values were calculated beforehand in the DFT code, with the same PAW files. A threshold shift is the vacuum step of a blank, which is the same stack with a layer of HfO₂, less this stack's.", "check_against_measurements": "This method missed its check: for six elements, differences between mean shifts were 0.32 V off, where 0.25 was allowed and predicting no change gives 0.44. That supports a large change's direction, and not its size. The other quantities are unchecked. No measured shift was compared for Be. Measured with Y alone, in other stacks: −0.14 V for 0.1 nm of its oxide, and −0.22 V for 0.7 nm (Zheng et al., IEEE Transactions on Electron Devices, 2022).", "limits": "There is no silicon channel, gate metal or fixed charge, and the layer was put at the interface by hand. The potentials have no explicit long-range electrostatics. PET-MAD's energies favour large dipoles more than r²SCAN's do, so it probably exaggerates differences between layers. The slab's free faces can set its gap. The melt's height is fixed by an assumed volume for each oxide, which the added thickness mostly repeats.", "note": "This is one small glass. Its step scatters from glass to glass by 0.6 to 1.2 V, depending on the layer, so only the mean of many is a prediction. A state's shares are as the DFT code divides it among the atoms, and another division would give other shares.", "zero_of_the_shifts": "The blank only adds HfO₂ to HfO₂, which should shift nothing, yet its vacuum step lies 0.26 ± 0.05 V from that of the stack with no layer, for an unknown cause. So the zero of these shifts is unsure by about that much, and those from the blank were mostly more negative than the measured ones. This layer's mean shift is negative from the blank and positive from the stack with no layer, so the calculation doesn't show which way it moves a threshold.", "threshold_shift_of_all_cells_V": {"mean": -0.148, "standard_error": 0.07, "cells": 128, "mean_from_the_stack_with_no_layer": 0.117}, "r2SCAN": {"vacuum_step_hafnia_less_silica_eV": -1.443, "slab_gap_eV": 4.021, "highest_filled_state_shares": {"O": 0.94, "Si": 0.0, "Hf": 0.04, "Be": 0.01, "Y": 0.01}, "lowest_empty_state_shares": {"O": 0.4, "Si": 0.0, "Hf": 0.6, "Be": 0.0, "Y": 0.0}, "threshold_shift_V": -0.145, "largest_force_left_eV_per_angstrom": 0.058, "dopants": {"Be": {"effective_coordination_number": 3.56, "oxygen_bond_angstrom": 1.625, "share_of_its_oxygens_on_Si": 0.38, "share_of_its_oxygens_on_Hf": 0.46}, "Y": {"effective_coordination_number": 4.97, "oxygen_bond_angstrom": 2.246, "share_of_its_oxygens_on_Si": 0.47, "share_of_its_oxygens_on_Hf": 0.42}}, "Si_O_Si_bridges": 44, "oxygens_on_one_Si": 8, "O_O_bonds": 0}, "structure_from_the_learned_potentials": {"cell_angstrom": [10.5, 10.5, 28.0], "elements": "O Si O O Si O O O O O O O Si Si O O Si Si O O Si O O O O O O Si Si O Si Si O Si Si Si O Si O O O Si Si O O O O O Si Si O O Si Si O O O O O O Si O O O O Si O O O O Si O O O O Hf O O Hf O O O O O O O Hf O O O O O O Hf O O O O Hf O O O Hf Hf O O Hf Hf O O O O O O O O Hf O Hf O Hf Hf O Hf O Hf O Hf O Hf Hf O Hf O O Hf O Hf Hf O O Hf O Hf O Be O O O Y Y O O O O O Y Y Be Be Be O", "tags": "111010100010011100000100100111111011000101011111000100100001010010110010122222112211112221212122112212111122211111121222122221212111212122211211111111111111111111", "positions_angstrom": [[2.317, 4.647, 10.168], [3.503, 0.75, 13.255], [0.894, 3.436, 12.089], [10.174, 3.996, 5.086], [7.841, 3.57, 12.145], [6.128, 1.006, 5.563], [7.282, 4.153, 10.746], [4.032, 7.667, 8.187], [0.287, 7.834, 7.401], [8.171, 8.088, 7.751], [5.772, 1.778, 10.029], [9.475, 1.37, 5.477], [5.433, 10.312, 6.458], [3.533, 3.957, 9.365], [9.771, 8.445, 9.749], [9.46, 10.22, 11.551], [9.619, 8.668, 8.151], [2.504, 10.096, 6.719], [2.319, 4.42, 5.464], [2.261, 8.677, 5.917], [0.765, 8.012, 5.857], [6.768, 6.617, 9.825], [1.303, 0.606, 6.346], [10.314, 9.224, 5.246], [9.031, 7.434, 12.223], [5.412, 8.695, 6.14], [7.575, 3.194, 5.387], [2.308, 8.784, 12.028], [4.316, 1.277, 10.427], [4.922, 4.612, 9.817], [9.814, 5.993, 12.591], [8.177, 0.713, 11.138], [10.328, 3.926, 9.584], [4.936, 7.294, 6.883], [6.116, 5.329, 10.671], [0.838, 4.394, 10.774], [6.409, 2.52, 7.69], [6.594, 1.3, 8.751], [6.242, 6.45, 7.33], [3.352, 2.329, 9.636], [8.523, 5.543, 8.309], [9.804, 8.604, 11.363], [10.264, 0.127, 6.13], [8.006, 0.914, 9.52], [0.205, 5.812, 11.234], [4.197, 1.615, 12.03], [5.556, 5.574, 12.145], [6.962, 0.146, 11.967], [9.132, 2.937, 5.794], [0.816, 5.0, 5.718], [6.099, 10.469, 7.941], [2.827, 8.278, 10.557], [6.217, 2.586, 6.065], [9.75, 4.507, 8.183], [0.75, 8.482, 12.036], [9.269, 3.171, 7.398], [0.504, 5.069, 7.316], [4.152, 6.164, 6.006], [0.719, 6.55, 5.153], [4.273, 10.196, 10.018], [3.755, 4.588, 6.237], [3.059, 8.034, 13.228], [2.544, 9.824, 8.311], [3.454, 4.271, 7.8], [2.969, 1.86, 14.274], [7.463, 6.754, 8.323], [6.73, 2.997, 13.178], [8.753, 2.159, 11.833], [3.888, 0.28, 6.317], [4.923, 3.544, 5.738], [3.509, 8.923, 9.241], [9.679, 10.195, 7.593], [1.323, 1.056, 19.081], [2.66, 2.509, 20.894], [10.435, 2.501, 21.089], [4.065, 7.75, 21.385], [2.693, 0.752, 22.845], [7.944, 0.753, 22.846], [0.055, 4.181, 17.429], [6.129, 6.393, 17.779], [10.428, 5.997, 21.094], [7.938, 4.252, 22.86], [1.255, 4.257, 19.01], [9.152, 4.222, 19.207], [3.218, 9.749, 17.103], [3.586, 5.964, 17.132], [9.312, 4.248, 21.385], [2.689, 4.249, 22.855], [0.254, 0.746, 22.904], [9.014, 0.802, 14.609], [2.652, 5.995, 20.897], [6.046, 0.898, 15.904], [7.902, 5.995, 20.899], [7.84, 5.848, 18.693], [7.911, 2.511, 20.899], [10.435, 9.496, 21.086], [6.605, 0.999, 18.656], [3.737, 7.704, 19.169], [1.402, 2.5, 22.477], [7.941, 7.748, 22.85], [0.604, 9.782, 17.495], [5.5, 7.755, 22.914], [4.697, 7.761, 17.339], [9.8, 0.613, 16.44], [1.08, 0.586, 15.423], [3.815, 4.375, 19.23], [4.065, 4.252, 21.384], [6.653, 2.503, 22.482], [5.181, 9.5, 21.093], [4.214, 2.507, 17.45], [9.04, 0.666, 19.232], [1.082, 5.913, 16.986], [8.722, 7.765, 19.122], [1.584, 2.86, 16.915], [1.152, 7.73, 18.859], [0.25, 7.749, 22.909], [5.027, 4.42, 17.344], [5.504, 0.752, 22.907], [9.316, 7.746, 21.382], [5.498, 4.252, 22.913], [7.762, 9.63, 18.737], [4.07, 0.754, 21.381], [2.689, 7.748, 22.852], [6.648, 6.001, 22.485], [5.186, 2.504, 21.092], [7.99, 2.437, 18.805], [5.178, 6.003, 21.098], [2.137, 9.797, 18.896], [2.659, 9.499, 20.896], [2.374, 6.016, 18.784], [10.398, 7.743, 17.291], [9.25, 2.46, 17.173], [1.401, 9.496, 22.477], [4.313, 7.846, 15.386], [7.911, 9.499, 20.897], [2.575, 2.553, 18.749], [0.247, 4.247, 22.911], [9.322, 0.748, 21.379], [6.651, 9.5, 22.479], [3.802, 0.682, 19.28], [1.086, 8.265, 15.719], [1.397, 5.996, 22.481], [6.759, 3.992, 18.344], [4.987, 0.606, 17.453], [2.664, 4.754, 13.879], [1.722, 2.213, 15.408], [9.14, 5.934, 17.212], [2.297, 10.428, 12.433], [0.334, 5.823, 13.833], [0.197, 1.528, 13.234], [6.873, 0.929, 13.988], [0.613, 3.082, 14.607], [5.941, 9.207, 17.927], [8.734, 9.418, 16.973], [8.758, 4.747, 12.776], [5.287, 4.381, 15.469], [4.666, 4.083, 13.487], [2.308, 6.552, 14.986], [4.15, 8.698, 14.143], [1.176, 4.254, 13.644], [1.638, 9.711, 16.193], [4.562, 10.165, 13.817]]}, "structure_after_r2SCAN": {"cell_angstrom": [10.5, 10.5, 28.0], "elements": "O Si O O Si O O O O O O O Si Si O O Si Si O O Si O O O O O O Si Si O Si Si O Si Si Si O Si O O O Si Si O O O O O Si Si O O Si Si O O O O O O Si O O O O Si O O O O Si O O O O Hf O O Hf O O O O O O O Hf O O O O O O Hf O O O O Hf O O O Hf Hf O O Hf Hf O O O O O O O O Hf O Hf O Hf Hf O Hf O Hf O Hf O Hf Hf O Hf O O Hf O Hf Hf O O Hf O Hf O Be O O O Y Y O O O O O Y Y Be Be Be O", "tags": "111010100010011100000100100111111011000101011111000100100001010010110010122222112211112221212122112212111122211111121222122221212111212122211211111111111111111111", "positions_angstrom": [[2.317, 4.698, 10.134], [3.496, 0.815, 13.194], [0.894, 3.479, 12.015], [10.174, 3.996, 5.086], [7.838, 3.601, 12.072], [6.128, 1.006, 5.563], [7.286, 4.179, 10.673], [4.032, 7.667, 8.187], [0.287, 7.834, 7.401], [8.171, 8.088, 7.751], [5.773, 1.788, 10.019], [9.475, 1.37, 5.477], [5.433, 10.312, 6.458], [3.526, 3.972, 9.358], [9.773, 8.458, 9.745], [9.488, 10.272, 11.503], [9.619, 8.668, 8.151], [2.504, 10.096, 6.719], [2.319, 4.42, 5.464], [2.261, 8.677, 5.917], [0.765, 8.012, 5.857], [6.761, 6.645, 9.813], [1.303, 0.606, 6.346], [10.314, 9.224, 5.246], [9.014, 7.483, 12.203], [5.412, 8.695, 6.14], [7.575, 3.194, 5.387], [2.283, 8.849, 11.966], [4.309, 1.292, 10.391], [4.919, 4.607, 9.813], [9.791, 6.033, 12.527], [8.196, 0.737, 11.072], [10.326, 3.922, 9.57], [4.936, 7.294, 6.883], [6.117, 5.349, 10.634], [0.836, 4.446, 10.724], [6.409, 2.52, 7.69], [6.594, 1.3, 8.751], [6.242, 6.45, 7.33], [3.339, 2.344, 9.614], [8.523, 5.543, 8.309], [9.796, 8.645, 11.349], [10.264, 0.127, 6.13], [8.028, 0.939, 9.463], [0.18, 5.864, 11.163], [4.204, 1.67, 11.984], [5.572, 5.602, 12.105], [6.975, 0.137, 11.863], [9.132, 2.937, 5.794], [0.816, 5.0, 5.718], [6.099, 10.469, 7.941], [2.771, 8.303, 10.51], [6.217, 2.586, 6.065], [9.75, 4.507, 8.183], [0.733, 8.535, 12.036], [9.269, 3.171, 7.398], [0.504, 5.069, 7.316], [4.152, 6.164, 6.006], [0.719, 6.55, 5.153], [4.27, 10.203, 10.011], [3.755, 4.588, 6.237], [3.076, 8.091, 13.122], [2.544, 9.824, 8.311], [3.454, 4.271, 7.8], [2.979, 1.943, 14.2], [7.463, 6.754, 8.323], [6.722, 3.022, 13.086], [8.744, 2.191, 11.755], [3.888, 0.28, 6.317], [4.923, 3.544, 5.738], [3.512, 8.927, 9.225], [9.679, 10.195, 7.593], [1.237, 1.175, 18.814], [2.55, 2.683, 20.655], [10.324, 2.674, 20.85], [3.954, 7.924, 21.146], [2.582, 0.926, 22.606], [7.834, 0.926, 22.607], [-0.039, 4.333, 17.196], [6.04, 6.555, 17.626], [10.318, 6.171, 20.854], [7.828, 4.425, 22.621], [1.159, 4.41, 18.78], [9.069, 4.396, 18.975], [3.157, 9.866, 16.854], [3.503, 6.125, 16.931], [9.201, 4.421, 21.146], [2.578, 4.423, 22.616], [0.143, 0.92, 22.665], [9.003, 0.912, 14.493], [2.541, 6.169, 20.658], [5.904, 1.22, 15.681], [7.791, 6.169, 20.66], [7.774, 6.021, 18.461], [7.8, 2.685, 20.66], [10.324, 9.669, 20.847], [6.529, 1.171, 18.4], [3.626, 7.9, 18.954], [1.292, 2.674, 22.238], [7.83, 7.922, 22.611], [0.554, 9.868, 17.261], [5.389, 7.929, 22.675], [4.645, 7.92, 17.155], [9.809, 0.784, 16.313], [1.059, 0.686, 15.236], [3.718, 4.544, 19.017], [3.954, 4.425, 21.145], [6.542, 2.677, 22.242], [5.07, 9.674, 20.854], [4.12, 2.683, 17.254], [8.963, 0.839, 18.982], [1.008, 6.049, 16.764], [8.64, 7.934, 18.887], [1.488, 2.976, 16.726], [1.054, 7.859, 18.627], [0.139, 7.922, 22.67], [4.951, 4.586, 17.168], [5.394, 0.925, 22.668], [9.206, 7.92, 21.143], [5.387, 4.425, 22.674], [7.691, 9.802, 18.492], [3.96, 0.927, 21.142], [2.578, 7.922, 22.613], [6.538, 6.174, 22.246], [5.075, 2.678, 20.853], [7.899, 2.613, 18.565], [5.067, 6.177, 20.859], [2.075, 9.91, 18.652], [2.548, 9.672, 20.657], [2.272, 6.162, 18.561], [10.341, 7.865, 17.023], [9.166, 2.64, 16.951], [1.29, 9.67, 22.238], [4.384, 7.909, 15.211], [7.8, 9.672, 20.658], [2.475, 2.698, 18.526], [0.136, 4.421, 22.672], [9.211, 0.921, 21.14], [6.54, 9.674, 22.24], [3.714, 0.836, 19.041], [1.07, 8.369, 15.48], [1.286, 6.169, 22.242], [6.685, 4.165, 18.128], [4.896, 0.779, 17.225], [2.647, 4.8, 13.762], [1.689, 2.307, 15.25], [9.053, 6.094, 16.965], [2.286, 10.494, 12.367], [0.323, 5.858, 13.751], [0.178, 1.563, 13.109], [6.88, 0.949, 13.873], [0.569, 3.145, 14.465], [5.884, 9.39, 17.658], [8.669, 9.615, 16.745], [8.746, 4.781, 12.705], [5.264, 4.581, 15.31], [4.645, 4.097, 13.384], [2.33, 6.622, 14.832], [4.185, 8.75, 13.99], [1.162, 4.303, 13.535], [1.596, 9.81, 15.965], [4.56, 10.224, 13.721]]}, "run_times": ["melt and quench of 2 cells with the learned potential PET-MAD, 64 runs (162 atoms): 2,547 to 5,842 s each on 4 vCPUs (AMD EPYC, Intel Xeon).", "r²SCAN relaxation, 128 runs (162 atoms): 96 to 943 s each on 16 vCPUs (AMD EPYC, Intel Xeon).", "HSE06 single point, 4 runs (162 atoms): 410 to 901 s each on 16 vCPUs (AMD EPYC, Intel Xeon)."]}